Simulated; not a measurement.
{"formula": "Mg2Ag7Al2", "space_group": "Imm2", "property": "plasma frequency and Fermi velocity", "method": {"name": "r²SCAN", "program": "The DFT code and BoltzTraP2 26.3.1", "known_error": "In our tests on 28 metals, its plasma frequencies missed the measured ones by 13% in the median and were mostly too high, most of all in the magnets Fe and FeSn, at 1.7 and 2.6 times the measured."}, "notes": ["BoltzTraP2 interpolated the bands from 454 irreducible k-points. The sums over the Fermi surface are at 300 K, without spin–orbit coupling. The plasma frequency is Drude's, unscreened. All electrons are taken to have one mean free path λ, which isn't calculated. Correlations that make electrons heavier are left out."], "structure": {"cell": {"a": 4.518, "b": 12.22, "c": 6.929}, "sites": [["Mg", "4d", 0, 0.2112, 0], ["Ag", "2a", 0, 0, 0.1651], ["Ag", "4d", 0, 0.1498, 0.4898], ["Ag", "4d", 0, 0.3607, 0.7023], ["Ag", "4d", 0, 0.3694, 0.2961], ["Al", "2a", 0, 0, 0.7757], ["Al", "2b", 0, 0.5, 0.9915]], "relaxed_in": "r²SCAN", "starting_structure": "a calculated one from the Alexandria database"}, "values": {"plasma_frequency_eV": 5.66, "rms_fermi_velocity_1e5_m_per_s": 9.99, "resistivity_times_mean_free_path_1e-16_ohm_m2": 16.4, "lowest_plasma_frequency_eV": 4.26, "highest_plasma_frequency_eV": 6.69, "resistivity_times_mean_free_path_along_best_axis_1e-16_ohm_m2": 12.0, "resistivity_times_mean_free_path_along_worst_axis_1e-16_ohm_m2": 28.1}, "ground_state": {"method": "r²SCAN", "program": "dft", "energy_above_hull_meV_per_atom": 56, "magnetic_order": "none"}, "notes_on_the_results": {"notes": ["The plasma frequency is 6.69 eV along a, 5.77 along c and 4.26 along b, with a root mean square of 5.66. On their own k-mesh, these sums have 0.21 states per eV and atom at the Fermi level.", "The resistivity times λ is 12.0 × 10⁻¹⁶ Ω m² along a, 15.6 along c and 28.1 along b, with a harmonic mean of 16.4."]}, "run_times": {"this_property": ["r²SCAN single point with band energies, 5 runs (11 atoms, 240 k-points): from 15 s (bands at 77 k-points) to 53 s (bands at 454 k-points) on 16 vCPUs (Intel Xeon), summing to 2.8 min.", "BoltzTraP2, band interpolation and Boltzmann transport, 3 runs (11 atoms, 6 bands): from 9 s (77 irreducible k-points) to 12 s (454 irreducible k-points) on 4 vCPUs (AMD EPYC), summing to 30 s.", "Together these used 46 vCPU-minutes."]}}